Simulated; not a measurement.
{"formula": "InAl2As3", "space_group": "Cc", "property": "point defect", "of": {"defect": "Tm on In's site"}, "method": {"name": "HSE06 supercell at one k-point, with the atoms held where r²SCAN+rVV10 left them after a search in PBEsol, and corrected for its size, with the 4f electrons of Tm held in the core, as many as Tm³⁺ has", "program": "VASP 6.6.1, with our DFT code for the band gap and the permittivities, and pydefect 0.10.1 for the correction", "known_error": "This sort of defect wasn't checked systematically, but donors' levels deeper than 0.1 eV were 0.3 eV from measured ones on average, and anion vacancies' 0.5 eV; any level at which the 4f shell of Tm gains or loses an electron is missing, and so is any charge that needs one."}, "notes": ["Charges from +2 to −4 were calculated, in a supercell of 48 atoms whose images lie 10.8 Å apart. There, at one mean-value k-point, away from Γ, VASP relaxed 22 defect structures with PBEsol, and then, with r²SCAN+rVV10, the best at each charge that the defect held. A relaxation stops, often at its first step in the second functional, once it is predicted to gain under 4 meV more in the first or 8 meV in the second, and that gain is counted. One that runs out of steps may have up to 50 meV left. The size correction (after Kumagai and Oba) uses a static permittivity of 11.4 to 11.6 by axis.", "The 4f electrons of Tm are held in the core, so any band edge, level or trapping that they would bring is left out.", "An electron that might trap itself beside it wasn't sought. Only the nearest neighbours are listed, so longer bonds may be left out.", "The remaining notes are on the crystal's structure and ground state.", "The gap in r²SCAN+rVV10 is typically 20 to 30% too narrow, by our tests."], "structure": {"cell": {"a": 7.094, "b": 12.304, "c": 7.09, "beta": 109.35}, "sites": [["In", "4a", 0, 0.0862, 0], ["Al", "4a", 0.0007, 0.2534, 0.5007], ["Al", "4a", 0.0006, 0.4172, 1], ["As", "4a", 0.1075, 0.4178, 0.3675], ["As", "4a", 0.1329, 0.2605, 0.8693], ["As", "4a", 0.1367, 0.0926, 0.3901]], "relaxed_in": "r²SCAN+rVV10", "starting_structure": "a calculated one from the Alexandria database"}, "values": {"host_band_gap_eV": 2.04, "stable_charges": [0], "transition_levels": []}, "ground_state": {"method": "r²SCAN+rVV10", "program": "our DFT code", "energy_above_hull_meV_per_atom": 3, "magnetic_order": "none"}, "notes_on_the_results": {"notes": ["VASP then ran HSE06 on two of the defect's structures and on the perfect cell, with the atoms held. Those are the states that were stable in r²SCAN or might become so, and the hybrid hasn't tested any other charge. The valence-band top is the perfect cell's highest level, moved by r²SCAN's step from its k-point to the true top, and the gap of 2.0 eV is HSE06's by our DFT code.", "The defect is neutral at every Fermi level, with no level found in the gap. No positive state was found to be stable in the gap. No negative state was found to be stable in the gap (though the crossing (0/−2) lies only 0.32 eV inside the conduction band).", "Counting from the valence-band top, the study from r²SCAN+rVV10's energies, in the same gap, has no level in the gap.", "At a charge of 0, it has 4 As at 2.67 to 2.71 Å, where In had 4 As at 2.62 Å."]}, "run_times": {"this_property": ["Our DFT code, r²SCAN single point, 2 runs (12 atoms): 22 s (36 k-points) and 24 s (135 k-points) on 4 vCPUs.", "Our DFT code, r²SCAN single point with band energies, 3 runs (12 atoms): from 26 s (4×4×4 k-mesh, bands at 4 k-points) to 30 s (36 k-points, bands at 64 k-points) on 4 vCPUs (Intel Xeon), summing to 83 s.", "Our DFT code, HSE06 single point with band energies (12 atoms, 36 k-points, bands at 2 k-points): 85 s on 16 vCPUs (AMD EPYC).", "Our DFT code, r²SCAN DFPT Γ-point phonons, permittivity and Born charges with their ground state (12 atoms, 60 k-points, 6×6×6 k-mesh for the density and further k-points of its own for the field's response): 10 min on 4 vCPUs (Intel Xeon 6975P-C).", "pydefect, finite-size charge corrections, 25 runs: 2 to 3 s each on 4 vCPUs, summing to 52 s.", "Its runs, timed or not, include those on the perfect crystal, and the semilocal search for the defect's structures."]}}